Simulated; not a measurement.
{"formula": "Eu2Cu(SO4)2(TeO3)2", "space_group": "P-1", "property": "magnetic moments under pressure", "method": {"name": "r²SCAN, from cells of slightly less and more volume with the shape and atoms relaxed, at 0 K", "program": "dft", "known_error": "In our tests of r²SCAN on three strongly magnetic metals, the net moment's fall with pressure was within 12% of the measured one in two of them, but three times too small in YFe₂, and in 29 crystals whose d ln m/d ln V was 1 or more, another meta-GGA found no magnetic order in half, and typically differed by a factor of two in the rest."}, "notes": ["The values leave out spin–orbit coupling.", "The remaining notes are on the crystal's structure and ground state.", "r²SCAN can make the volume of a compound of divalent Eu 5% too small. It also binds trivalent Eu too weakly, by about 0.6 eV for each Eu atom beyond its usual error, in our test against measurement.", "r²SCAN can give a metal moments that are too large, or that the real one lacks, and can choose the wrong order."], "caution": "The crystal's structure or ground state is in some doubt; see the notes after the results.", "structure": {"cell": {"a": 5.169, "b": 7.976, "c": 8.287, "alpha": 61.48, "beta": 74.55, "gamma": 85.27}, "sites": [["Eu", "2i", 0.0646, 0.2506, 0.5178], ["Cu", "1a", 0, 0, 0], ["Te", "2i", 0.4932, 0.729, 0.1482], ["S", "2i", 0.2609, 0.7443, 0.7556], ["O", "2i", 0.1567, 0.5835, 0.7435], ["O", "2i", 0.1367, 0.7421, 0.937], ["O", "2i", 0.1888, 0.9191, 0.5957], ["O", "2i", 0.2538, 0.9288, 0.1486], ["O", "2i", 0.2677, 0.5627, 0.3858], ["O", "2i", 0.2635, 0.1796, 0.7714], ["O", "2i", 0.4454, 0.2642, 0.2726]], "relaxed_in": "r²SCAN", "starting_structure": "a measured one from the Crystallography Open Database"}, "values": {"log_moment_slope_with_log_volume": 0.08, "hydrostatic_bulk_modulus_GPa": 53.0}, "ground_state": {"method": "r²SCAN", "program": "dft", "energy_above_hull_meV_per_atom": 0, "magnetic_order": "ferromagnetic", "kind_of_order_is_decided_in_this_method": false}, "notes_on_the_results": {"notes": ["With 2% less and more volume (steps of 0.02 in ln V), and the shape and atoms relaxed, in the same magnetic order, the pressure changes by +1.17 and −0.95 GPa, which is a bulk modulus of 53.0 GPa. Each 1% of volume changes a by 0.28%, b by 0.30% and c by 0.29%, and the angles too.", "The integral of the spin density's size, which is 0.64 μB per atom, changes by −0.14% when squeezed and by +0.18% when stretched, so d ln m/d ln V is 0.08. The net moment doesn't change.", "The remaining notes are on the crystal's structure and ground state.", "Its Eu has a moment of about 6 μB, which marks it as trivalent, or nearly so. The real trivalent ion has no moment in its ground state, since its orbital moment, which is left out here, cancels its spin. r²SCAN also puts its one empty majority-spin 4f level at or just above the Fermi level, which closes any real gap or makes it far too narrow.", "The magnetic order is undecided, since the lowest states are too close to rank with confidence.", "The ground state's Fermi level lies about 0.2 eV below a gap of about 1.0 eV, with 2 holes between them for every 21 atoms. r²SCAN puts europium's filled 4f states too high, which often closes a gap, and then makes its magnetic order unreliable. In that functional the crystal's electrons nearly fill whole bands, so the real one may well be a semiconductor."]}, "run_times": {"this_property": ["r²SCAN relaxation in a fixed cell, 11 runs (21 atoms, 360 k-points, spin-polarised): from 3.1 min (4 steps) to 6.1 min (6 steps) on 16 vCPUs (AMD EPYC), summing to 53 min."]}}